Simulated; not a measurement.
{"formula": "LaCu2InSn", "space_group": "P4/nmm", "property": "electron–phonon coupling and superconductivity", "method": {"name": "An attempt at harmonic phonons and their coupling to the electrons by linear response in PBEsol, with spin–orbit coupling", "program": "dft", "known_error": "In our tests on 11 heavy superconductors it gave 0.4 to 3.4 times the measured transition temperatures, and typically 0.8 times."}, "notes": ["The second relaxation has no spin–orbit coupling.", "It's in PBEsol since we don't run r²SCAN's linear response with spin–orbit coupling."], "values": {"electron_phonon_coupling_lambda": null, "superconducting_temperature_K": null}, "structure": {"origin_choice": 2, "cell": {"a": 4.46, "c": 10.744}, "sites": [["La", "2c", 0.25, 0.25, 0.2374], ["Cu", "2a", 0.75, 0.25, 0], ["Cu", "2c", 0.25, 0.25, 0.6363], ["In", "2b", 0.75, 0.25, 0.5], ["Sn", "2c", 0.25, 0.25, 0.8731]], "relaxed_in": "r²SCAN", "starting_structure": "a calculated one from the Open Quantum Materials Database"}, "ground_state": {"method": "r²SCAN", "program": "dft", "energy_above_hull_meV_per_atom": 0, "magnetic_order": "none"}, "notes_on_the_results": {"notes": ["No value is given. In PBEsol it has an imaginary harmonic phonon, of 0.8i meV at Γ, which is small enough to be an error of the meshes or the functional. Over the two modes of that frequency, Cu has 56% of the atoms' mean square displacement and Sn 38%. That displacement is 100% in the plane of a and b. Of the mean square motion between Cu and its nearest neighbours (Sn and In), 1% is along the bonds and the rest across them. The interpolated phonons have a larger imaginary one, of 2.4i meV, which may be a real instability or the interpolation's fault. There were 2 runs, in which the phonons' mesh, the k-points and the Fermi surface's mesh stood for supercells of the following widths. At 13, 38 and 100 Å, a calculated phonon was imaginary, at 1.1i meV. At 16, 33 and 98 Å, a calculated phonon was imaginary, at 0.8i meV. No larger mesh was tried, by our limits on a calculation's memory and time. For the linear response, the crystal was first relaxed again in PBEsol, where its volume is 2.9% smaller."]}, "run_times": {"this_property": ["PBEsol single point, 2 runs (10 atoms): 15 s (432 k-points) and 21 s (75 k-points) on 4 vCPUs (Intel Xeon).", "PBEsol relaxation (10 atoms, 196 k-points, 5 steps): 23 s on 4 vCPUs (Intel Xeon).", "PBEsol+SOC DFPT electron–phonon coupling with its ground state, Boltzmann resistivity and Eliashberg equations, completed despite an imaginary phonon, 2 runs (10 atoms): 71 min (128 k-points, 16-point q-mesh, 3,456-point fine k- and q-mesh) and 2.2 h (216 k-points, 8-point q-mesh, 4,096-point fine k- and q-mesh) on 60 vCPUs (Intel Xeon).", "Together these used 205 vCPU-hours."]}}